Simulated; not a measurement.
{"material": "amorphous Si₅₀La₃₃Ti₁₇ oxide", "nominal_atomic_percent": {"La": 11.64, "O": 64.73, "Si": 17.64, "Ti": 6.0}, "how_its_cells_were_made": "The learned potential PET-MAD-S 1.6 cooled 6 melts of about 102 atoms (starting temperature 3600 to 4100 K) at 80 to 91 K/ps, with its pressure corrected to DFT's, to 45% of their starting temperature, and then to 300 K in a few ps. VASP, in r²SCAN+rVV10 without spin, then relaxed each glass's atoms and volume at 0 K. Springs kept the hot anions from pairing. So fast a quench leaves more disorder than a real glass has, and the composition may really crystallise or unmix.", "cell": "Number 2 of 6. One cell's values scatter about the glass's.", "atoms_in_the_cell": {"La": 12, "O": 66, "Si": 18, "Ti": 6}, "structure": {"method": "A learned potential's quench, last relaxed in r²SCAN+rVV10 by our DFT code.", "cubic_cell_side_angstrom": 11.272, "positions_angstrom": {"La": [[5.66, 3.24, 2.76], [7.47, 1.65, 5.43], [8.12, 5.72, 4.75], [9.13, 9.03, 10.9], [3.76, 10.51, 2.01], [0.42, 1.19, 4.63], [11.09, 0.13, 8.95], [9.16, 5.28, 8.49], [5.42, 7.31, 1.91], [1.22, 4.51, 2.79], [1.77, 3.65, 8.7], [7.72, 1.28, 10.21]], "O": [[3.32, 3.63, 10.62], [0.08, 8.61, 7.07], [3.41, 8.18, 3.05], [10.66, 2.97, 3.63], [9.28, 4.63, 2.1], [8.94, 3.67, 6.57], [6.74, 5.29, 1.5], [8.82, 8.74, 6.45], [8.55, 7.55, 9.04], [3.5, 5.58, 9.07], [1.57, 11.02, 3.09], [1.29, 2.29, 1.44], [2.44, 7.68, 7.77], [3.27, 0.8, 11.07], [4.95, 10.55, 9.56], [0.12, 9.34, 10.04], [5.52, 1.76, 9.85], [7.75, 7.61, 0.96], [10.59, 8.7, 4.57], [9.38, 2.26, 8.68], [4.31, 1.53, 1.97], [9.51, 6.86, 2.94], [1.73, 9.49, 0.93], [0.25, 2.72, 7.15], [10.2, 6.71, 0.04], [8.28, 9.95, 3.39], [1.87, 10.34, 7.24], [6.58, 10.37, 5.26], [2.22, 2.81, 4.25], [9.9, 2.37, 0.85], [4.08, 6.12, 0.42], [4.57, 6.54, 6.86], [0.88, 7.21, 3.2], [7.77, 3.54, 3.93], [2.69, 1.19, 6.02], [7.95, 1.29, 3.0], [5.73, 9.69, 2.85], [3.43, 3.92, 1.99], [9.09, 10.81, 9.42], [4.92, 2.18, 4.84], [4.73, 7.86, 9.2], [2.07, 8.52, 5.3], [9.74, 1.15, 6.2], [8.32, 10.97, 0.88], [6.89, 7.78, 4.2], [5.74, 4.67, 10.29], [7.47, 6.2, 7.01], [10.11, 6.46, 6.04], [5.44, 5.17, 4.41], [4.72, 9.0, 0.37], [3.26, 1.01, 8.49], [8.29, 4.98, 10.74], [3.46, 3.81, 6.33], [4.39, 10.53, 6.67], [0.06, 0.29, 0.27], [6.62, 0.63, 7.32], [0.18, 5.34, 9.35], [10.61, 8.99, 1.9], [0.8, 4.91, 0.63], [7.02, 2.91, 0.67], [10.25, 0.21, 2.79], [2.73, 9.33, 9.86], [2.7, 6.05, 4.52], [6.35, 9.19, 7.65], [0.57, 2.27, 10.11], [1.45, 7.21, 10.79]], "Si": [[3.41, 2.51, 5.29], [6.86, 9.37, 3.96], [1.47, 8.81, 10.74], [0.1, 1.94, 0.36], [6.03, 10.51, 6.81], [8.65, 11.2, 2.43], [4.16, 5.05, 10.55], [4.32, 9.15, 10.11], [1.66, 8.74, 6.84], [3.14, 0.11, 7.14], [2.3, 7.57, 3.99], [6.91, 4.41, 0.11], [10.21, 8.06, 6.03], [0.36, 6.01, 10.85], [4.29, 0.77, 9.81], [3.82, 6.95, 8.23], [9.9, 2.49, 7.15], [10.65, 7.95, 3.14]], "Ti": [[0.4, 10.55, 1.82], [9.17, 2.95, 2.59], [8.77, 6.15, 1.12], [7.63, 7.91, 7.56], [3.11, 2.48, 0.94], [4.13, 5.39, 5.53]]}}, "density": {"method": "The volume that VASP's r²SCAN+rVV10 gave after the learned potential's quench.", "known_error": "It was 4% from the measured density (root mean square) in 45 oxide glasses and dense films.", "g_per_cm3": 4.08}, "thermal_conductivity": {"method": "Calculated by the harmonic theory of Allen and Feldman, in r²SCAN+rVV10 without spin, by our plane-wave PAW DFT code. That relaxed the cell's atoms again at its volume, to 0.003 eV/Å, and found its force constants by perturbation theory, at 500 eV and Γ. They were interpolated to 4×4×4 wavevectors, with the long-ranged forces of the Born charges. A mode's diffusivity sums its couplings to the others by the heat flux, and we gave that sum's delta function a Gaussian's standard deviation of 1.2 meV, which is four spacings of the lower half of the modes. The modes have Bose–Einstein statistics, and the structure is frozen at every temperature. Anharmonicity, the long free paths of sound waves, any electrons' heat and a film's interfaces are left out.", "known_error": "It usually reads low, and it failed its check on films. For about 55 bulk oxide glasses at room temperature, it gave a median 0.8 of the measured value, and 0.65 to 1.1 for eight in ten. About a quarter of those were measured as diffusivities, which we multiplied by our own heat capacities. For 19 oxide and nitride films the median was 0.8 too, but that range was 0.5 to 1.6, and it predicted the changes between one laboratory's films no better than assuming none. In–Zn and In–Ga–Zn oxides read 0.45 to 0.75, and no oxide of Hf or Zr could be checked. Other temperatures are nearly unchecked, and the cold values can be much lower still, as Si₃N₄'s was at 100 K.", "cautions": ["Some of these results are doubtful; see the notes after them."], "at_300_k_w_per_m_k": 0.667, "along_x_y_and_z_at_300_k_w_per_m_k": [0.648, 0.715, 0.637], "by_temperature_w_per_m_k": {"100 K": 0.353, "150 K": 0.476, "200 K": 0.561, "250 K": 0.622, "300 K": 0.667, "400 K": 0.727, "500 K": 0.763, "600 K": 0.786}, "notes_on_the_results": {"cautions": ["In this cell, some interpolated modes away from Γ are imaginary, and are left out."]}}, "dielectric_response": {"method": "Perturbation theory in r²SCAN+rVV10 by our DFT code, on a shifted 2×2×2 mesh, with the ions' part from the harmonic modes at Γ. One soft mode can dominate that part in a cell.", "known_error": "These weren't themselves checked against measurements. In 356 oxide cells both constants were a median 2% above those of a method in VASP, whose static constant erred by about 25% against measured oxides. That one was 1.6 to 1.8 times too high for five of nine films with much La or Zr, and only 0.4 to 0.6 of the four highest measured constants, those of Nb₂O₅, SrTa₂O₆, LaLuO₃ and a bismuth borate.", "electronic_dielectric_constant": 3.25, "static_dielectric_constant": 12.7, "mean_born_charges_e": {"La": 4.04, "O": -2.02, "Si": 3.38, "Ti": 4.06}}, "run_times": ["r²SCAN+rVV10 relaxation, perturbation theory with a field and Allen–Feldman sums in our DFT code (102 atoms): 552 s on 16 vCPUs (AMD EPYC)."]}